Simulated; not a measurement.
{"formula": "Rb3RuH7", "space_group": "Fmm2", "property": "orbital make-up of the electronic states", "method": {"name": "r²SCAN, with Löwdin's projections of the states", "program": "our DFT code", "known_error": "In our tests on 61 crystals, our DFT code and VASP agreed within 0.05 eV on a centre and 1 point on a share nine times in ten, but another choice of orbitals often changes a share by 10 to 60% of itself, and typically moves a centre by 0.1 eV, or by 0.3 for an early metal's d and 0.7 for a metal's p."}, "notes": ["Our DFT code projects the states on free atoms' orbitals, made orthogonal by Löwdin's method, and our own script averages over energy, so counts and shares are approximate.", "A shell's centre is the mean energy of the middle 80% of its filled states, over all its element's atoms, and its marks are the means around their 10% and 90% points. Its count includes its share of the bonds, so a formally empty shell has one too.", "Energies are from the valence-band top, and states are counted down to −12 eV, or −17 for Rb 4p. A shell may have gaps between its marks, so its centre is a mean and needn't be a level. Weight in a distant band can pull a mark far out, and the centre too.", "The shares of the highest filled and the lowest empty state are means over any states that are degenerate with them. Those within 0.3 eV can differ, since a flatter band nearby can outweigh that state.", "These states are calculated without spin–orbit coupling, which would split Rb 4p.", "The remaining notes are on the crystal's structure and ground state.", "The gap in r²SCAN is typically 20 to 30% too narrow, by our tests."], "caution": "Some of these results are doubtful; see the notes after them.", "values": {"filled_shells": {"Rb 4p": {"electrons_per_atom": 6.0, "centre_eV": -11.34, "lower_mark_eV": -12.0, "upper_mark_eV": -11.0}, "Ru 4d": {"electrons_per_atom": 7.5, "centre_eV": -1.58, "lower_mark_eV": -3.5, "upper_mark_eV": 0.0}, "H 1s": {"electrons_per_atom": 1.3, "centre_eV": -2.78, "lower_mark_eV": -5.2, "upper_mark_eV": -1.6}}, "shares_within_0.3_eV_of_the_valence_band_top_percent": {"Ru 4d": 97, "the rest": 3}, "shares_within_0.3_eV_of_the_conduction_band_bottom_percent": {"Ru 4d": 25, "H 1s": 21, "the rest": 55}, "shares_of_the_highest_filled_state_percent": {"Ru 4d": 99, "the rest": 1}, "shares_of_the_lowest_empty_state_percent": {"Ru 4d": 27, "H 1s": 15, "the rest": 59}}, "structure": {"cell": {"a": 8.659, "b": 9.222, "c": 8.499}, "sites": [["Rb", "4a", 0, 0, 0], ["Rb", "8b", 0.25, 0.25, 0.2385], ["Ru", "4a", 0, 0, 0.4839], ["H", "4a", 0, 0, 0.6811], ["H", "8c", 0, 0.1873, 0.4841], ["H", "8d", 0.1072, 0, 0.325], ["H", "8d", 0.1848, 0, 0.5373]], "relaxed_in": "r²SCAN", "starting_structure": "a calculated one from the Alexandria database"}, "ground_state": {"method": "r²SCAN", "program": "our DFT code", "energy_above_hull_meV_per_atom": 0, "magnetic_order": "none"}, "repeats": [{"of": "the analysis of the shells", "report": ["Our own script projected VASP's r²SCAN states of our DFT code's structure on free atoms' orbitals, made orthogonal by Löwdin's method, so counts and shares are approximate.", "Filled states per atom, of the shells that this analysis covers, with their centre, and in brackets their mean energies around the 10% and the 90% mark: Rb 4p, 6.0 electrons at −11.35 eV (−12.03 to −10.98); Ru 4d, 7.5 electrons at −1.58 eV (−3.54 to −0.02); H 1s, 1.3 electrons at −2.79 eV (−5.18 to −1.57).", "Energies are from the valence-band top, and states are counted down to −12 eV, or −17 for Rb 4p. A shell may have gaps between its marks, and a little weight in a distant band can pull either one far out.", "The highest energy at which Rb 4p holds most of the states is −10.95 eV, and the next band begins 5.00 eV above that."]}, {"of": "the analysis of the band edges", "report": ["Our own script projected VASP's r²SCAN states of our DFT code's structure on free atoms' orbitals, made orthogonal by Löwdin's method, so counts and shares are approximate.", "States within 0.3 eV of the valence-band top: 97% Ru 4d and 3% in other orbitals. The highest filled state itself is 99% Ru 4d.", "States within 0.3 eV of the conduction-band bottom: 25% Ru 4d, 21% H 1s and 54% in other orbitals. The lowest empty state itself is 27% Ru 4d, 15% H 1s and 58% in other orbitals.", "The analysis covers only Ru 4d and H 1s, so any other shell, such as the s of Rb and Ru, counts among the other orbitals, however large its part."]}], "notes_on_the_results": {"notes": ["The highest energy at which Rb 4p holds most of the states is −10.90 eV, and the next band begins 4.95 eV above that.", "The rest of the states lies in shells that aren't named, such as most elements' outer s, or in no orbital, as between the atoms. At the conduction-band bottom it is so large that the named shells are a poor description. Most metals' empty p shells aren't projected on, so their neighbours' counts and shares take in part of that weight."]}, "run_times": {"this_property": ["Our DFT code, r²SCAN single point with density of states (11 atoms, 6×6×6 k-mesh, 12×12×12 k-mesh for the density of states): 38 s on 16 vCPUs (Intel Xeon)."]}}